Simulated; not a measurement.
{"material": "amorphous SiO₂/largely crystalline HfO₂ with an oxide layer of 75% Tb and 25% Ca", "family": "dipole layers between amorphous silica and largely crystalline hafnia", "design": {"dopant": "Tb", "codopant": "Ca", "share": 25}, "added_cations_1e14_per_cm2": {"Ca": 1.81, "Tb": 5.44}, "method": "Learned potentials made this structure. NEP89 quenched the two films, and PET-MAD relaxed them, and then, with every mass set to 25 u, melted the middle of the stack at 5000 K, held it at 3200 K for 4.5 ps, cooled it to 1400 K in 9 ps and then to 100 K, and relaxed it. r²SCAN in our DFT code at 500 eV (PAW, Γ point, dipole correction) then relaxed it for up to 12 steps, towards 0.12 eV/Å. Atoms tagged 0 stayed where the potentials put them, and those tagged 2 moved as one body. The undoped stacks' and crystalline oxides' values were calculated beforehand in our DFT code, with the same PAW files. A threshold shift is the vacuum step of a blank, which is the same stack with a layer of HfO₂, less this stack's. The learned potential is poor for open 4f shells, so it melted Y in place of Tb, and only the DFT relaxation tells the two apart. There Tb is trivalent, with its 4f electrons held in the core, so their levels are left out of the gap.", "check_against_measurements": "This method missed its check: for six elements, differences between mean shifts were 0.32 V off, where 0.25 was allowed and predicting no change gives 0.44. That supports a large change's direction, and not its size. The other quantities are unchecked. No measured shift was compared for Ca. No measured shift was compared for Tb.", "limits": "There is no silicon channel, gate metal or fixed charge, and the layer was put at the interface by hand. The potentials have no explicit long-range electrostatics. PET-MAD's energies favour large dipoles more than r²SCAN's do, so it probably exaggerates differences between layers. The slab's free faces can set its gap. The melt's height is fixed by an assumed volume for each oxide, which the added thickness mostly repeats.", "note": "This is one small glass. Its step scatters from glass to glass by 0.6 to 1.2 V, depending on the layer, so only the mean of many is a prediction. A state's shares are as our DFT code divides it among the atoms, and another division would give other shares.", "caution": "Some of these results are doubtful; see the notes after them.", "zero_of_the_shifts": "The blank only adds HfO₂ to HfO₂, which should shift nothing, yet its vacuum step lies 0.26 ± 0.05 V from that of the stack with no layer, for an unknown cause. So the zero of these shifts is unsure by about that much, and those from the blank were mostly more negative than the measured ones.", "threshold_shift_of_all_cells_V": {"mean": -0.544, "standard_error": 0.074, "cells": 127, "mean_from_the_stack_with_no_layer": -0.282}, "r2SCAN": {"vacuum_step_hafnia_less_silica_eV": -0.694, "slab_gap_eV": 4.262, "highest_filled_state_shares": {"O": 0.95, "Si": 0.0, "Hf": 0.04, "Tb": 0.01, "Ca": 0.0}, "lowest_empty_state_shares": {"O": 0.61, "Si": 0.11, "Hf": 0.01, "Tb": 0.25, "Ca": 0.02}, "threshold_shift_V": -0.073, "largest_force_left_eV_per_angstrom": 0.11, "dopants": {"Ca": {"effective_coordination_number": 4.71, "oxygen_bond_angstrom": 2.415, "share_of_its_oxygens_on_Si": 0.44, "share_of_its_oxygens_on_Hf": 0.44}, "Tb": {"effective_coordination_number": 5.14, "oxygen_bond_angstrom": 2.271, "share_of_its_oxygens_on_Si": 0.56, "share_of_its_oxygens_on_Hf": 0.44}}, "Si_O_Si_bridges": 41, "oxygens_on_one_Si": 14, "O_O_bonds": 0}, "structure_from_the_learned_potentials": {"cell_angstrom": [10.5, 10.5, 29.0], "elements": "O Si Si O O Si Si O O Si O O O O O O Si Si O O O O O Si O O O O O Si O O Si Si Si O O O O O Si O Si O O Si O Si O O O O O O Si Si Si O Si O Si O O O O O Si Si Si O O O O O Hf O O O O O Hf O Hf O Hf O O O O Hf O O O O O Hf O Hf Hf O Hf O O Hf Hf O O O O Hf O O Hf O O Hf Hf O Hf Hf O Hf Hf O O O Hf O O O O Hf O Hf O O Hf Hf O O O O O O Tb Tb Tb O O O Tb O O O Tb O Ca O O O Ca Tb O", "tags": "1000100101101101111100110000111110100111001011001001100111001011001001112222122121212212112222211222212112121122122112121111112121122112221111111111111111111111111", "positions_angstrom": [[2.038, 5.118, 9.971], [0.858, 0.258, 6.471], [0.683, 7.931, 6.123], [0.767, 7.976, 7.753], [5.242, 1.764, 16.47], [5.648, 7.048, 6.377], [1.409, 3.101, 6.536], [1.848, 8.489, 14.642], [6.904, 7.275, 5.325], [0.238, 2.676, 13.271], [8.32, 9.695, 11.761], [8.52, 2.298, 7.998], [4.298, 1.713, 12.448], [5.06, 4.666, 16.517], [2.857, 6.079, 7.842], [1.68, 1.996, 13.415], [1.198, 7.762, 13.391], [5.871, 3.247, 16.55], [9.276, 7.286, 11.081], [2.229, 8.922, 9.819], [10.346, 3.455, 6.278], [1.143, 9.414, 5.589], [9.476, 1.656, 13.307], [9.594, 8.825, 11.381], [4.306, 6.373, 5.721], [8.108, 4.556, 6.777], [7.948, 8.412, 7.41], [8.141, 2.042, 5.525], [3.325, 0.403, 14.638], [7.501, 2.49, 9.293], [8.355, 4.95, 11.337], [4.266, 4.14, 9.337], [5.422, 7.885, 10.301], [8.178, 8.204, 5.789], [3.017, 1.003, 13.172], [1.36, 10.481, 7.994], [1.685, 6.778, 5.595], [10.294, 3.986, 9.567], [6.216, 9.026, 9.388], [2.216, 7.664, 12.136], [8.206, 0.493, 6.079], [6.148, 6.028, 7.526], [9.439, 3.828, 10.91], [6.993, 0.261, 7.174], [0.816, 6.256, 14.034], [2.855, 8.935, 11.319], [1.627, 2.932, 8.123], [8.802, 3.104, 6.602], [10.248, 9.396, 9.986], [5.395, 8.51, 7.107], [6.852, 3.969, 9.028], [8.492, 2.492, 10.676], [4.364, 6.787, 9.761], [9.749, 0.4, 6.593], [2.838, 5.842, 6.248], [1.418, 3.635, 9.601], [8.064, 6.374, 10.614], [6.626, 7.018, 10.995], [6.639, 9.308, 7.842], [1.596, 1.596, 5.903], [10.211, 5.324, 14.901], [2.412, 4.269, 5.963], [4.498, 8.801, 11.292], [6.348, 1.542, 9.892], [9.667, 7.594, 5.599], [8.064, 9.692, 5.084], [3.458, 5.518, 9.247], [0.899, 9.18, 8.844], [7.376, 5.182, 8.094], [8.253, 6.15, 9.024], [0.074, 3.666, 12.022], [2.07, 2.509, 10.528], [4.592, 6.578, 22.105], [4.262, 8.328, 23.916], [3.113, 10.078, 23.49], [7.07, 4.828, 23.869], [8.539, 4.8, 19.9], [9.515, 8.331, 23.913], [7.113, 10.082, 21.91], [8.802, 6.068, 14.83], [0.449, 1.328, 22.383], [0.764, 10.053, 18.356], [5.706, 4.827, 22.391], [0.078, 8.388, 16.492], [3.116, 3.078, 23.487], [1.818, 4.834, 23.866], [3.203, 0.097, 18.003], [7.119, 6.572, 21.908], [6.757, 8.105, 15.657], [7.3, 10.025, 19.701], [4.589, 3.078, 22.097], [4.588, 10.081, 22.105], [9.84, 6.582, 22.1], [1.817, 1.328, 23.856], [9.514, 4.834, 23.916], [2.13, 10.172, 19.822], [0.783, 3.077, 18.354], [8.369, 6.578, 23.493], [5.704, 1.33, 22.395], [9.512, 1.324, 23.911], [8.367, 3.079, 23.498], [5.801, 10.007, 18.201], [1.864, 3.082, 21.903], [2.141, 3.083, 19.835], [4.62, 4.866, 18.653], [7.119, 3.079, 21.912], [3.322, 6.389, 18.136], [9.84, 3.082, 22.108], [0.733, 1.316, 20.228], [10.024, 1.318, 18.464], [9.834, 10.078, 22.095], [7.073, 8.328, 23.862], [10.055, 4.782, 18.439], [1.864, 10.075, 21.903], [1.868, 6.578, 21.903], [7.494, 3.053, 19.78], [7.348, 6.583, 19.764], [4.258, 1.333, 23.916], [4.61, 8.278, 18.308], [3.116, 6.577, 23.491], [8.599, 6.457, 17.972], [4.654, 1.364, 18.557], [2.082, 6.598, 19.854], [3.574, 8.491, 16.629], [0.702, 4.86, 20.208], [3.586, 3.121, 18.345], [0.455, 4.832, 22.389], [0.721, 6.648, 18.385], [1.82, 8.33, 23.86], [5.914, 6.615, 18.237], [0.724, 8.352, 20.259], [8.367, 10.078, 23.492], [7.07, 1.332, 23.871], [9.969, 8.396, 18.474], [5.98, 8.311, 20.216], [4.26, 4.824, 23.91], [0.453, 8.332, 22.385], [5.702, 8.33, 22.391], [3.296, 1.351, 20.163], [6.001, 1.335, 20.155], [5.977, 4.855, 20.229], [8.818, 3.022, 17.99], [8.477, 8.274, 19.916], [3.243, 8.4, 19.77], [1.805, 10.2, 16.194], [8.722, 2.003, 15.452], [4.168, 2.276, 10.331], [8.516, 1.318, 19.935], [7.184, 3.565, 15.68], [8.689, 10.07, 18.142], [1.837, 6.958, 16.387], [6.158, 3.224, 18.231], [0.313, 5.218, 16.401], [10.41, 8.65, 12.836], [7.539, 0.984, 12.346], [10.405, 1.06, 16.389], [8.738, 8.772, 14.961], [2.527, 10.317, 12.104], [7.406, 0.464, 14.48], [3.224, 4.868, 20.152], [5.427, 10.085, 15.543], [7.078, 6.13, 16.25], [10.272, 3.704, 14.498]]}, "structure_after_r2SCAN": {"cell_angstrom": [10.5, 10.5, 29.0], "elements": "O Si Si O O Si Si O O Si O O O O O O Si Si O O O O O Si O O O O O Si O O Si Si Si O O O O O Si O Si O O Si O Si O O O O O O Si Si Si O Si O Si O O O O O Si Si Si O O O O O Hf O O O O O Hf O Hf O Hf O O O O Hf O O O O O Hf O Hf Hf O Hf O O Hf Hf O O O O Hf O O Hf O O Hf Hf O Hf Hf O Hf Hf O O O Hf O O O O Hf O Hf O O Hf Hf O O O O O O Tb Tb Tb O O O Tb O O O Tb O Ca O O O Ca Tb O", "tags": "1000100101101101111100110000111110100111001011001001100111001011001001112222122121212212112222211222212112121122122112121111112121122112221111111111111111111111111", "positions_angstrom": [[2.034, 5.157, 9.971], [0.858, 0.258, 6.471], [0.683, 7.931, 6.123], [0.767, 7.976, 7.753], [5.269, 2.097, 16.325], [5.648, 7.048, 6.377], [1.409, 3.101, 6.536], [1.903, 8.71, 14.534], [6.904, 7.275, 5.325], [0.258, 2.848, 13.239], [8.31, 9.789, 11.767], [8.52, 2.298, 7.998], [4.301, 1.904, 12.345], [5.072, 5.002, 16.375], [2.857, 6.079, 7.842], [1.685, 2.128, 13.362], [1.246, 7.933, 13.326], [5.884, 3.586, 16.392], [9.229, 7.371, 11.087], [2.242, 8.97, 9.79], [10.346, 3.455, 6.278], [1.143, 9.414, 5.589], [9.48, 1.853, 13.271], [9.569, 8.912, 11.355], [4.306, 6.373, 5.721], [8.108, 4.556, 6.777], [7.948, 8.412, 7.41], [8.141, 2.042, 5.525], [3.393, 0.587, 14.525], [7.527, 2.509, 9.299], [8.348, 5.004, 11.332], [4.275, 4.187, 9.348], [5.416, 7.919, 10.299], [8.178, 8.204, 5.789], [3.041, 1.174, 13.08], [1.36, 10.481, 7.994], [1.685, 6.778, 5.595], [10.289, 4.057, 9.509], [6.237, 9.035, 9.382], [2.271, 7.779, 12.088], [8.206, 0.493, 6.079], [6.148, 6.028, 7.526], [9.454, 3.918, 10.87], [6.993, 0.261, 7.174], [0.893, 6.434, 13.964], [2.886, 9.051, 11.276], [1.627, 2.932, 8.123], [8.802, 3.104, 6.602], [10.226, 9.429, 9.944], [5.395, 8.51, 7.107], [6.852, 3.969, 9.028], [8.53, 2.566, 10.656], [4.343, 6.84, 9.756], [9.749, 0.4, 6.593], [2.838, 5.842, 6.248], [1.406, 3.677, 9.588], [8.047, 6.426, 10.615], [6.598, 7.039, 11.004], [6.639, 9.308, 7.842], [1.596, 1.596, 5.903], [10.244, 5.548, 14.805], [2.412, 4.269, 5.963], [4.521, 8.89, 11.251], [6.4, 1.537, 9.896], [9.667, 7.594, 5.599], [8.064, 9.692, 5.084], [3.455, 5.556, 9.259], [0.899, 9.18, 8.844], [7.376, 5.182, 8.094], [8.235, 6.168, 9.027], [0.115, 3.798, 11.953], [2.046, 2.552, 10.516], [4.657, 6.919, 21.964], [4.327, 8.668, 23.775], [3.178, 10.419, 23.349], [7.136, 5.169, 23.728], [8.592, 5.12, 19.766], [9.58, 8.672, 23.772], [7.178, 10.422, 21.769], [8.856, 6.316, 14.687], [0.515, 1.669, 22.242], [0.792, 10.371, 18.241], [5.771, 5.168, 22.25], [0.128, 8.7, 16.366], [3.181, 3.418, 23.346], [1.884, 5.174, 23.725], [3.209, 0.474, 17.855], [7.184, 6.913, 21.767], [6.801, 8.399, 15.532], [7.347, 10.362, 19.553], [4.654, 3.419, 21.956], [4.653, 10.422, 21.964], [9.906, 6.922, 21.959], [1.882, 1.669, 23.715], [9.579, 5.174, 23.775], [2.187, 10.511, 19.685], [0.827, 3.407, 18.233], [8.434, 6.919, 23.352], [5.77, 1.671, 22.253], [9.577, 1.665, 23.77], [8.433, 3.42, 23.357], [5.83, 10.334, 18.056], [1.929, 3.423, 21.762], [2.202, 3.418, 19.702], [4.676, 5.189, 18.532], [7.185, 3.419, 21.77], [3.387, 6.718, 18.023], [9.905, 3.423, 21.966], [0.803, 1.656, 20.089], [10.082, 1.646, 18.349], [9.899, 10.419, 21.954], [7.138, 8.669, 23.72], [10.098, 5.104, 18.319], [1.929, 10.416, 21.762], [1.934, 6.918, 21.762], [7.536, 3.376, 19.633], [7.411, 6.908, 19.627], [4.324, 1.673, 23.774], [4.675, 8.571, 18.2], [3.181, 6.918, 23.35], [8.649, 6.787, 17.846], [4.688, 1.692, 18.412], [2.136, 6.932, 19.723], [3.621, 8.821, 16.536], [0.765, 5.199, 20.069], [3.635, 3.457, 18.22], [0.52, 5.173, 22.248], [0.774, 6.972, 18.25], [1.886, 8.671, 23.719], [5.978, 6.923, 18.11], [0.777, 8.674, 20.119], [8.433, 10.418, 23.351], [7.135, 1.673, 23.73], [10.016, 8.715, 18.348], [6.031, 8.644, 20.066], [4.326, 5.165, 23.769], [0.519, 8.672, 22.244], [5.767, 8.67, 22.25], [3.366, 1.681, 20.038], [6.061, 1.683, 19.995], [6.041, 5.175, 20.092], [8.849, 3.33, 17.849], [8.526, 8.609, 19.783], [3.294, 8.743, 19.634], [1.814, 10.477, 16.081], [8.689, 2.253, 15.403], [4.147, 2.252, 10.215], [8.576, 1.644, 19.811], [7.196, 3.89, 15.514], [8.716, 10.401, 17.993], [1.908, 7.223, 16.273], [6.206, 3.577, 18.067], [0.32, 5.489, 16.311], [10.454, 8.792, 12.755], [7.543, 1.132, 12.31], [10.451, 1.376, 16.283], [8.761, 9.081, 14.858], [2.583, 10.472, 12.0], [7.426, 0.672, 14.435], [3.289, 5.202, 20.031], [5.446, 10.336, 15.481], [7.108, 6.419, 16.108], [10.306, 3.922, 14.425]]}, "notes_on_the_results": {"known_limit": "Where our DFT code holds a lanthanide's 4f shell in the core, it uses pslibrary's PAW files with an added f projector. That projector was set by agreement with VASP, so a repeat in VASP isn't wholly independent. "}, "run_times": ["melt and quench of 2 cells with the learned potential PET-MAD, 64 runs (163 atoms): 2,043 to 5,479 s each on 4 vCPUs (AMD EPYC, Intel Xeon).", "r²SCAN relaxation in our DFT code, 127 runs (163 atoms): 131 to 1,026 s each on 16 vCPUs (AMD EPYC, Intel Xeon).", "HSE06 single point in our DFT code, 4 runs (163 atoms): 568 to 912 s each on 16 vCPUs (AMD EPYC, Intel Xeon)."]}